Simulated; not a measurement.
{"formula": "GdAlO3", "space_group": "Pnma", "property": "the elastic constants, and the bulk, shear and Young's moduli", "method": {"name": "small strains, starting from the crystal as relaxed in r²SCAN+D3", "program": "our DFT code", "run_in": "r²SCAN+D3", "as_run": ["Our DFT code strained the relaxed crystal, in r²SCAN+D3."], "in_general": "The cell is strained slightly along each independent direction, its atoms are relaxed, and the elastic constants are read from the stresses, in the ground state's own method and magnetic order. The moduli are Hill's means for a dense polycrystal at 0 K. They say how a perfect crystal gives at first, and nothing of when it yields or breaks. Our DFT code, VASP or ABINIT gives the forces and stresses, and our own scripts fit the constants to them. Outside our DFT code they also relax the atoms, and they correct VASP's stress for its cutoff."}, "notes": ["Our DFT code strained the relaxed crystal, in r²SCAN+D3."], "structure": {"cell": {"a": 5.283, "b": 7.419, "c": 5.233}, "sites": [["Gd", "4c", 0.038, 0.25, 0.4915], ["Al", "4a", 0, 0, 0], ["O", "4c", 0.4859, 0.25, 0.5735], ["O", "8d", 0.2156, 0.5391, 0.7161]], "relaxed_in": "r²SCAN+D3", "starting_structure": "a measured one from the Crystallography Open Database"}, "values": {"bulk_modulus_in_GPa": 208, "shear_modulus_in_GPa": 126, "Young's_modulus_in_GPa": 315}, "notes_on_the_results": {"notes": ["Elastic constants in GPa (atoms relaxed under strains of about 1%, x along a and y in the plane of a and b): C₁₁ = 314, C₁₂ = 125, C₁₃ = 125, C₂₂ = 356, C₂₃ = 156, C₃₃ = 405, C₄₄ = 150, C₅₅ = 106, C₆₆ = 162.", "A polycrystal, by Hill's mean: bulk modulus 208 GPa, shear modulus 126 GPa, Young's modulus 315 GPa, Poisson's ratio 0.25."]}, "run_times": {"this_calculation": ["Our DFT code, r²SCAN+D3 relaxation in a fixed cell for the elastic constants, 7 runs (20 atoms, 96 k-points, spin-polarised): from 42 s (3 steps) to 2.5 min (5 steps) on 16 vCPUs, summing to 12 min."]}}